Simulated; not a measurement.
{"formula": "CsRb2ZnF6", "space_group": "P2_1/c", "property": "relaxed structure and formation energy", "method": {"name": "r²SCAN", "program": "dft", "known_error": "On oxides and halides in our tests, it missed measured formation enthalpies by 0.07 eV per atom and volumes by 1% on average. Its competing phases and elements may have used any of our builds. Put on one zero, their energies agreed within 0.13 meV per atom in nine of ten, but about one magnetic run in fifty ended in another state."}, "notes": ["The hull is built from a list of measured and predicted phases of these elements, in the same method. Most of those were relaxed by a learned potential and then loosely by DFT, which in a few left the potential's cell as it was.", "The states at the Fermi level are averaged over about 0.1 eV.", "A label such as F1 counts that element's sites, in the structure's order.", "The formation energy is relative to bcc Cs, bcc Rb, hcp Zn and F₂ molecules.", "Our list of phases has no other structure of this formula, so none was compared.", "Without a U, r²SCAN can turn an insulating oxide or halide with moments into a metal.", "r²SCAN can give a metal moments that are too large, or that the real one lacks, and can choose the wrong order."], "caution": "Some of these results are doubtful; see the notes after them.", "structure": {"cell": {"a": 6.399, "b": 6.705, "c": 11.073, "beta": 124.98}, "sites": [["Cs", "2a", 0, 0, 0], ["Rb", "4e", 0.2641, 0.045, 0.7476], ["Zn", "2d", 0.5, 0, 0.5], ["F", "4e", 0.2055, 0.0559, 0.3038], ["F", "4e", 0.2951, 0.6651, 0.0358], ["F", "4e", 0.4142, 0.237, 0.5738]], "relaxed_in": "r²SCAN", "before_relaxation": {"source": "a calculated one from the Alexandria database", "space_group": "P2_1/c", "cell": {"a": 6.52, "b": 6.766, "c": 11.305, "beta": 124.71}, "sites": [["Cs", "2a", 0, 0, 0], ["Rb", "4e", 0.2622, 0.0463, 0.7483], ["Zn", "2d", 0.5, 0, 0.5], ["F", "4e", 0.2033, 0.0485, 0.2999], ["F", "4e", 0.2931, 0.664, 0.0409], ["F", "4e", 0.411, 0.2422, 0.5652]]}}, "values": {"formation_energy_eV_per_atom": -2.581, "energy_above_hull_meV_per_atom": 39, "cohesive_energy_eV_per_atom": 3.47, "band_gap_eV": 0.0, "states_at_fermi_level_per_eV_per_atom": 0.67, "unenhanced_sommerfeld_coefficient_mJ_per_K2_per_mol_of_atoms": 1.57, "density_g_per_cm3": 4.12, "volume_Å3_per_atom": 19.46, "magnetic_order": "ferromagnetic", "kind_of_order_is_decided_in_this_method": false, "net_moment_μB_per_formula_unit": 1.0, "dimensions_of_bonding": 3, "is_polar": false, "nearest_neighbours_Å": {"Zn–F": 1.92, "Rb–F": 2.78, "Cs–F": 2.81}, "neighbours": {"Cs": "6 F (2 at 2.81, 2 at 2.85 and 2 at 2.88 Å) [CsF₆ octahedron, angles 82 to 98°]", "Rb": "8 F at 2.78 to 3.48 Å [1 more F at 3.81 Å]", "Zn": "6 F (2 at 1.92, 2 at 1.93 and 2 at 2.00 Å) [ZnF₆ octahedron]", "F1": "1 Zn at 1.93 Å, 2 Rb at 2.80 and 2.82 Å and 1 Cs at 2.85 Å", "F2": "1 Zn at 1.92 Å, 1 Cs at 2.81 Å and 3 Rb (1 at 2.84, 1 at 3.12 and 1 at 3.23 Å)", "F3": "1 Zn at 2.00 Å, 3 Rb (1 at 2.78, 1 at 2.90 and 1 at 3.48 Å) and 1 Cs at 2.88 Å"}, "shortest_distances_of_other_pairs_Å": {"Cs–Rb": 3.79, "Rb–Zn": 3.82}, "lowest_mixture_of_other_formulas": [{"formula": "Cs2RbZnF6", "space_group": "Fm-3m", "share_of_atoms": 0.5, "formation_energy_eV_per_atom": -2.629, "structure_is_from": "Alexandria"}, {"formula": "Rb2ZnF4", "space_group": "I4/mmm", "share_of_atoms": 0.35, "formation_energy_eV_per_atom": -2.856, "structure_is_from": "the Materials Project"}, {"formula": "RbF2", "space_group": "I4/mmm", "share_of_atoms": 0.15, "formation_energy_eV_per_atom": -2.038, "structure_is_from": "Alexandria"}], "energy_above_that_mixture_meV_per_atom": 39}, "notes_on_the_results": {"notes": ["DFT reaches this structure both by itself and after a learned potential has taken the relaxation's first steps. No distortion of lower symmetry was looked for, except any that an order of spins or orbitals brings, so the crystal may be unstable against one.", "The magnetic order is undecided, since the lowest states are too close to rank with confidence."]}, "run_times": {"relaxation_and_ground_state": ["The learned potential PET-MAD, first guess at the structure, which DFT may not use (20 atoms): 14 s on 4 vCPUs (AMD EPYC).", "r²SCAN single point, 2 runs (20 atoms, 24 k-points, spin-polarised): 22 to 35 s each on 4 vCPUs (Intel Xeon).", "r²SCAN single point, 15 runs: from 7 s (20 atoms, 72 k-points, light settings) to 2.4 min (40 atoms, 120 k-points, spin-polarised) on 16 vCPUs, summing to 9.0 min.", "r²SCAN relaxation, 3 runs (20 atoms, spin-polarised): from 18 s (36 k-points, 4 steps) to 87 s (96 k-points, 7 steps) on 16 vCPUs (Intel Xeon), summing to 2.8 min.", "r²SCAN single point with band energies, 2 runs (20 atoms, 240 k-points, spin-polarised): 21 s (bands at 20 k-points) and 31 s (bands at 200 k-points) on 16 vCPUs (AMD EPYC).", "Together these used 3.5 vCPU-hours."]}}